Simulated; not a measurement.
{"formula": "SrY2Si3O10", "space_group": "P-1", "property": "point defect", "of": {"defect": "F on O's site", "site": ["O", "2i", 0.0329, 0.7088, 0.0371]}, "method": {"name": "HSE06 supercell at one k-point, with the atoms held where r²SCAN left them after a search in PBEsol, and corrected for its size", "program": "VASP 6.6.1, with our DFT code for the band gap and the permittivities, and pydefect 0.10.1 for the correction"}, "notes": ["Only the nearest neighbours are listed, so longer bonds may be left out.", "The remaining notes are on the crystal's structure and ground state.", "The gap in r²SCAN is typically 20 to 30% too narrow, by our tests."], "caution": "Some of these results are doubtful; see the notes after them.", "values": {"host_band_gap_eV": 6.82, "stable_charges": [1, -1], "transition_levels": [{"charges": "+1/-1", "above_valence_band_eV": 5.51, "below_conduction_band_eV": 1.3}]}, "structure": {"cell": {"a": 6.763, "b": 6.901, "c": 9.281, "alpha": 72.31, "beta": 86.39, "gamma": 88.05}, "sites": [["Sr", "2i", 0.0977, 0.4057, 0.3179], ["Y", "2i", 0.3406, 0.237, 0.6903], ["Y", "2i", 0.3609, 0.7458, 0.9927], ["Si", "2i", 0.1651, 0.8583, 0.3319], ["Si", "2i", 0.1726, 0.2272, 0.0412], ["Si", "2i", 0.3791, 0.755, 0.6273], ["O", "2i", 0.0303, 0.2781, 0.618], ["O", "2i", 0.0329, 0.7088, 0.0371], ["O", "2i", 0.1153, 0.0855, 0.2195], ["O", "2i", 0.2397, 0.8859, 0.4883], ["O", "2i", 0.2698, 0.5445, 0.7169], ["O", "2i", 0.3184, 0.3994, 0.0656], ["O", "2i", 0.3226, 0.1029, 0.9546], ["O", "2i", 0.3308, 0.7427, 0.2506], ["O", "2i", 0.3862, 0.8945, 0.7404], ["O", "2i", 0.4116, 0.2929, 0.4482]], "relaxed_in": "r²SCAN", "starting_structure": "a measured one from the Crystallography Open Database"}, "ground_state": {"method": "r²SCAN", "program": "our DFT code", "energy_above_hull_meV_per_atom": 0, "magnetic_order": "none"}, "notes_on_the_results": {"notes": ["Charges from +1 to −1 were calculated, in a supercell of 64 atoms whose images lie 9.5 Å apart. There, at one mean-value k-point, away from Γ, VASP relaxed 13 defect structures with PBEsol, and then, with r²SCAN, the best at each charge that the defect held. A relaxation stops, often at its first step in the second functional, once it is predicted to gain under 4 meV more in the first or 8 meV in the second, and that gain is counted. One that runs out of steps may have up to 50 meV left. The size correction (after Kumagai and Oba) uses a static permittivity of 8.7 to 11.2 by axis. Of three sites it is on the one that is lowest at a charge of +1, by 0.71 and 1.15 eV in PBEsol. Its other charges were started only there, and on another site its levels may differ. Of the ten sites that O has, only three were calculated.", "VASP then ran HSE06 on three of the defect's structures and on the perfect cell, with the atoms held. Those are the states that were stable in r²SCAN or might become so, and the hybrid hasn't tested any other charge. The valence-band top is the perfect cell's highest level, moved by r²SCAN's step from its k-point to the true top, and the gap of 6.8 eV is HSE06's by our DFT code.", "As the Fermi level rises through the gap, the defect's charge goes from +1 to −1. (+1/−1) lies 5.51 eV above the valence-band top and 1.30 eV below the conduction-band bottom. It takes more than one electron at once (negative U), and there the charge 0 lies 0.38 eV higher.", "Counting from the valence-band top, the study from r²SCAN's energies, in the same gap, has (+1/−1) at 5.48 eV.", "At a charge of +1, it has 1 Si at 1.64 Å, where O had 1 Si at 1.59 Å and 1 Y at 2.24 Å (of which 1 Y is now 2.52 Å away). At a charge of −1, it has 3 Si at 2.10 to 2.89 Å, 2 Y at 2.29 to 2.92 Å, 3 O at 2.33 to 2.44 Å and 1 Sr at 2.83 Å, where O had 1 Si at 1.59 Å, 1 Y at 2.24 Å and 1 Sr at 2.85 Å, and lies 1.3 Å off the site.", "HSE06 often makes so wide a gap too narrow, by a few tenths of an eV or, in the widest, by over 2 eV, so levels may lie further from one edge or both than is given, and one just inside the true gap may be missed."], "on_the_method": {"known_error": "Twenty donors' levels were 0.13 eV from measured ones on average, but the eight deeper than 0.1 eV were 0.3 off and the worst 1.2."}}, "run_times": {"this_property": ["Our DFT code, r²SCAN single point (32 atoms, 24 k-points): 6 s on 16 vCPUs (AMD EPYC).", "Our DFT code, HSE06 single point with band energies (32 atoms, 18 k-points, bands at 1 k-point): 2.8 min on 16 vCPUs (AMD EPYC).", "Our DFT code, r²SCAN single point with band energies (32 atoms, 54 k-points, bands at 4 k-points): 13 s on 16 vCPUs (Intel Xeon).", "Our DFT code, r²SCAN DFPT Γ-point phonons, permittivity and Born charges with their ground state (32 atoms, 24 k-points, further k-points of its own for the field's response): 86 s on 16 vCPUs (AMD EPYC).", "pydefect, finite-size charge corrections, 14 runs: 2 to 3 s each on 4 vCPUs, summing to 31 s.", "Its runs, timed or not, include those on the perfect crystal, and the semilocal search for the defect's structures."]}}